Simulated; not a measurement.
{"formula": "BeCN2", "space_group": "I-4m2", "property": "phonon spectrum", "method": {"name": "harmonic phonons by finite displacements in r²SCAN", "program": "The DFT code for the forces and phonopy 4.13 for the interpolation, with our own scripts for the force constants and sums", "known_error": "In our tests of r²SCAN on insulators without moments, the highest optical frequency at Γ, without any longitudinal shift, was typically 1.3% from the measured one (91 crystals) and the entropy at 298 K 1.2% (62), with nine in ten within about 6 and 4%, but one soft polar mode was 30% too low."}, "notes": ["The force constants are from frozen waves at 24 distinct wavevectors, on a superlattice that is at least 16 Å across.", "The LO–TO splitting is from Born charges and ε∞ found by perturbation theory with r²SCAN.", "The optical frequencies at Γ are without the shift of the longitudinal modes.", "The sums over the modes are given whether or not the crystal survives to each temperature, and leave out anharmonicity and thermal expansion.", "An instability between the calculated wavevectors could be missed, as could a weak one to a uniform strain.", "The Debye temperature is that of a Debye spectrum with the same mean frequency, and can lie far from the usual one, which rests on the sound waves.", "The dispersion's lines are in the reciprocal axes of the conventional cell, and run from Γ up to the wave that doubles the primitive cell. A point with * is interpolated, which is least sure for the lowest branches, and can make a real mode imaginary. At ζ = 0 the longitudinal modes have their shift for that direction.", "Wavevectors q are in the reciprocal axes of the conventional cell.", "The remaining notes are on the crystal's structure and ground state.", "The gap in r²SCAN is typically 20 to 30% too narrow, by our tests."], "caution": "The crystal's structure or ground state is in some doubt; see the notes after the results.", "structure": {"cell": {"a": 2.97, "c": 8.571}, "sites": [["Be", "2a", 0, 0, 0], ["C", "2c", 0, 0.5, 0.25], ["N", "4f", 0, 0.5, 0.1076]], "relaxed_in": "r²SCAN", "starting_structure": "a calculated one from the Alexandria database"}, "values": {"has_imaginary_modes": false, "highest_frequency_cm-1": 2313, "optical_frequencies_at_gamma_cm-1": [368, 368, 536, 536, 673, 727, 727, 1376, 2151], "highest_longitudinal_frequency_at_gamma_cm-1": 2307, "frequencies_at_zone_boundary_cm-1": {"q = (0, 0, 1)": [65, 65, 308, 308, 418, 572, 572, 721, 721, 774, 1376, 2313], "q = (1/2, 0, 1/2)": [170, 220, 270, 395, 460, 544, 625, 720, 722, 753, 1367, 2153], "q = (1/2, 1/2, 0)": [298, 309, 385, 418, 495, 594, 601, 688, 737, 749, 1362, 2102]}, "dispersion_cm-1": {"(ζ, 0, 0)": {"ζ = 0": [0, 0, 0, 368, 371, 536, 585, 673, 727, 853, 1376, 2151], "ζ = 1/4": [96, 97, 248, 337, 447, 536, 615, 666, 724, 830, 1373, 2135], "ζ = 1/2": [172, 226, 267, 364, 489, 544, 628, 711, 720, 757, 1367, 2153], "ζ = 3/4": [119, 250, 286, 366, 415, 563, 616, 688, 719, 762, 1368, 2244], "ζ = 1": [65, 65, 308, 308, 418, 572, 572, 721, 721, 774, 1376, 2313]}, "(ζ, ζ, 0)": {"ζ = 0": [0, 0, 0, 368, 371, 536, 585, 673, 727, 853, 1376, 2151], "ζ = 1/8": [54, 134, 156, 382, 393, 546, 596, 659, 731, 845, 1374, 2140], "ζ = 1/4": [139, 239, 291, 407, 439, 567, 624, 628, 737, 819, 1369, 2119], "ζ = 3/8": [234, 297, 385, 409, 479, 585, 606, 660, 738, 780, 1364, 2106], "ζ = 1/2": [298, 309, 385, 418, 495, 594, 601, 688, 737, 749, 1362, 2102]}, "(0, 0, ζ)": {"ζ = 0": [0, 0, 0, 368, 368, 536, 536, 727, 727, 889, 1376, 2307], "ζ = 1/4*": [21, 21, 143, 359, 359, 542, 542, 726, 726, 876, 1376, 2308], "ζ = 1/2": [42, 42, 274, 338, 338, 555, 555, 724, 724, 841, 1376, 2311], "ζ = 3/4*": [59, 59, 317, 317, 376, 567, 567, 722, 722, 797, 1376, 2312], "ζ = 1": [65, 65, 308, 308, 418, 572, 572, 721, 721, 774, 1376, 2313]}}, "density_of_states": {"bin_width_cm-1": 200, "percent_of_modes": [7, 26, 18, 30, 2, 0, 8, 0, 0, 0, 7, 2]}, "mean_frequency_cm-1": 704, "mean_frequency_by_element_cm-1": {"Be": 593, "C": 904, "N": 659}, "debye_temperature_of_the_mean_frequency_K": 1350, "widest_gap_cm-1": 726, "branch_groups": [{"branches": 5, "range_cm-1": [0, 495], "kinetic_energy_percent": {"N": 70, "C": 21}}, {"branches": 5, "range_cm-1": [535, 889], "kinetic_energy_percent": {"Be": 51, "C": 25, "N": 24}}, {"branches": 1, "range_cm-1": [1362, 1376], "kinetic_energy_percent": {"N": 99}}, {"branches": 1, "range_cm-1": [2102, 2313], "kinetic_energy_percent": {"C": 71, "N": 29}}], "zero_point_energy_meV_per_atom": 130.9, "vibrational_free_energy_meV_per_atom": {"50 K": 131, "100 K": 130, "200 K": 127, "298 K": 119, "600 K": 69, "1000 K": -44}, "vibrational_entropy_J_per_K_mol_atoms": {"50 K": 0.3, "100 K": 1.4, "200 K": 5.4, "298 K": 9.9, "600 K": 21.5, "1000 K": 32.2}, "isochoric_heat_capacity_J_per_K_mol_atoms": {"50 K": 0.7, "100 K": 3.1, "200 K": 9.0, "298 K": 13.3, "600 K": 19.5, "1000 K": 22.3}, "isochoric_specific_heat_at_298_K_J_per_g_K": 1.09, "mean_on_site_force_constant_N_per_m": {"Be": 203, "C": 948, "N": 581}, "rms_displacement_along_one_axis_at_298_K_Å": {"Be": 0.086, "C": 0.077, "N": 0.085}, "rms_displacement_along_one_axis_at_0_K_Å": {"Be": 0.062, "C": 0.054, "N": 0.056}, "rms_displacement_by_axis_at_298_K_Å": {"Be": {"c": 0.077, "perpendicular to c": 0.09}, "C": {"c": 0.071, "perpendicular to c": 0.08}, "N": {"c": 0.071, "perpendicular to c": 0.091}}}, "ground_state": {"method": "r²SCAN", "program": "dft", "energy_above_hull_meV_per_atom": 57, "magnetic_order": "none"}, "notes_on_the_results": {"notes": ["The zone's boundary is listed only where a wave doubles the cell. The softest mode there has 73% of its kinetic energy on N and 25% on Be, and moves the atoms mostly perpendicular to c.", "The remaining notes are on the crystal's structure and ground state.", "The crystal lies 57 meV per atom above another structure of this formula, one from our own calculations in space group Cmc2_1."]}, "run_times": {"this_property": ["r²SCAN single point, 99 runs: from 5 s (4 atoms, 256 k-points) to 29 s (32 atoms, 32 k-points) on 4 vCPUs, summing to 26 min.", "r²SCAN single point, 22 runs (32 atoms, 32 k-points): 5 to 11 s each on 16 vCPUs (AMD EPYC), summing to 2.9 min.", "r²SCAN DFPT permittivity and Born charges with their ground state (4 atoms, 243 k-points, further k-points of its own for the field's response): 7 s on 4 vCPUs (AMD EPYC).", "phonopy, phonon spectrum and thermal properties from given force constants (4 atoms): 3 s on 4 vCPUs (AMD EPYC).", "phonopy, phonon density of states from given force constants (4 atoms): 2 s on 4 vCPUs (AMD EPYC).", "phonopy, phonon dispersion from given force constants (4 atoms): 2 s on 4 vCPUs (AMD EPYC).", "Together these used 2.5 vCPU-hours."]}}